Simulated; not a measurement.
{"material": "monolayer MoS₂ on Sb(01-12)", "family": "contacts to monolayer semiconductors", "design": {"channel": "MoS2", "contact": "Sb", "face": "(01-12)"}, "system": "monolayer MoS₂ on Sb(01-12)", "channel": "MoS₂", "contact": "Sb", "contact_structure": "arsenic type", "contact_face": "(01-12)", "method": "One unstrained sheet on a slab of the contact, relaxed in r²SCAN+rVV10 by our DFT code, with 0.1 eV of Gaussian smearing, from a structure that the learned potential PET-MAD had chosen and relaxed. The free sheet's HSE06 band edges, with spin–orbit shifts from r²SCAN in VASP, are placed by the electrostatic potential at the sheet's innermost atoms. The values are the cells' weighted mean.", "check_against_measurements": {"summary": "Against published spectra of 18 monolayers on clean conductors (such as those of Bruix et al.), hole barriers were 0.20 eV off (root mean square, and 0.64 at worst), and the change from one channel to another 0.13 eV off, while three monolayer transistors' electron barriers (Xing et al. and Liu et al.) were 0.16 to 0.63 eV under the calculated ones. The change from one contact to another is much less sure: in those spectra it was 0.23 eV off, no better than predicting no change (0.20), and in devices, mostly of thicker flakes that were calculated as one sheet, it was 0.34 eV off against 0.42, a gain that rests on one laboratory's series, with only 5 of 14 large calculated changes measured at half their size or more. One more measured contact gave no result, as its relaxation didn't settle. A later comparison, with one spectrum each of MoSSe, WSSe, PtTe₂, phosphorene, arsenene and PbI₂ (such as that of Sakano et al.), was worse: their hole barriers were 0.38 eV off (0.73 for phosphorene), and a change of channel 0.41 eV, against 0.73 for predicting none. Beyond those, only the dichalcogenides of Mo and W, PtSe₂, InSe and GaSe were compared. The other properties, the metallic compounds and most of the other contacts weren't.", "properties": {"electron barrier": {"bar": "missed, with an error of 0.23 eV in a change of contact in spectra, against 0.20 for predicting no change, though it met the bar in devices and, over all the spectra, for a change of channel", "least_change_taken_as_resolved": "0.45 eV"}, "hole barrier": {"bar": "missed, with an error of 0.23 eV in a change of contact in spectra, against 0.20 for predicting no change, though it met the bar in devices and, over all the spectra, for a change of channel", "least_change_taken_as_resolved": "0.45 eV"}}, "failed": {"a barrier's change between two contacts, against spectra": "an error in a change of 0.23 eV, against a bar of 0.40 and 0.20 for predicting no change, though it beat that against devices"}}, "limits": "This is an ideal, clean and static contact to an undoped sheet, unlike a metal that is evaporated straight onto one. The free sheet's edges are moved rigidly, which leaves out the contact's screening of the gap and the mixing of their states. Barriers read from transistors can be far lower. Only pure Fe, Co and Ni have spin, and no charge density wave is looked for, though a contact's free top layer can relax into one. The sheet can shift one thin slab's work function by up to about 0.3 eV.", "definitions": "The electron barrier is the sheet's conduction edge less the Fermi level, and the hole barrier the Fermi level less its valence edge. The spacing is between the two facing planes of atoms. The work of separation parts the two without letting either relax.", "free_sheet": {"structure": "2H", "lattice_A": [3.172, 3.172], "ionisation_energy_eV": 6.305, "electron_affinity_eV": 4.228}, "values": {"electron_barrier_eV": 0.307, "hole_barrier_eV": 1.771, "work_function_of_slab_underside_eV": 4.182, "vacuum_level_change_on_adding_sheet_eV": 0.359, "rigid_work_of_separation_J_per_m2": 0.357, "spacing_between_outer_planes_A": 3.344}, "cells": [{"contact_thickness": "8 planes", "contact_strains": [0.0152, -0.0149], "area_A2": 156.87, "weight": 0.5, "values": {"electron_barrier_eV": 0.201, "hole_barrier_eV": 1.877, "work_function_of_slab_underside_eV": 4.062, "vacuum_level_change_on_adding_sheet_eV": 0.368, "rigid_work_of_separation_J_per_m2": 0.338, "spacing_between_outer_planes_A": 3.322}, "largest_force_eV_per_A": 0.029, "structure_from_learned_potential": {"cell_A": [[-6.345, 0.0, 0.0], [-1.586, -24.726, 0.0], [0.0, 0.0, 29.772]], "symbols": ["Mo", "S", "S", "Mo", "S", "S", "Mo", "S", "S", "Mo", "S", "S", "Mo", "S", "S", "Mo", "S", "S", "Mo", "S", "S", "Mo", "S", "S", "Mo", "S", "S", "Mo", "S", "S", "Mo", "S", "S", "Mo", "S", "S", "Mo", "S", "S", "Mo", "S", "S", "Mo", "S", "S", "Mo", "S", "S", "Mo", "S", "S", "Mo", "S", "S", "Sb", "Sb", "Sb", "Sb", "Sb", "Sb", "Sb", "Sb", "Sb", "Sb", "Sb", "Sb", "Sb", "Sb", "Sb", "Sb", "Sb", "Sb", "Sb", "Sb", "Sb", "Sb", "Sb", "Sb", "Sb", "Sb", "Sb", "Sb", "Sb", "Sb", "Sb", "Sb", "Sb", "Sb", "Sb", "Sb", "Sb", "Sb", "Sb", "Sb", "Sb", "Sb", "Sb", "Sb", "Sb", "Sb", "Sb", "Sb", "Sb", "Sb", "Sb", "Sb", "Sb", "Sb", "Sb", "Sb", "Sb", "Sb", "Sb", "Sb", "Sb", "Sb", "Sb", "Sb"], "positions_A": [[-6.673, -22.339, 21.07], [-6.674, -20.514, 22.633], [-6.669, -20.498, 19.52], [-3.504, -22.339, 21.069], [-3.501, -20.514, 22.63], [-3.498, -20.496, 19.52], [-5.088, -19.59, 21.082], [-5.09, -17.781, 22.666], [-5.092, -17.733, 19.557], [-6.675, -16.84, 21.125], [-6.674, -15.037, 22.716], [-6.669, -14.98, 19.605], [-1.914, -19.591, 21.081], [-1.917, -17.782, 22.665], [-1.918, -17.732, 19.558], [-3.504, -16.843, 21.125], [-3.5, -15.038, 22.715], [-3.498, -14.982, 19.608], [-5.086, -14.096, 21.176], [-5.087, -12.282, 22.758], [-5.087, -12.246, 19.649], [-6.674, -11.35, 21.21], [-6.67, -9.52, 22.772], [-6.666, -9.518, 19.663], [-1.912, -14.095, 21.175], [-1.915, -12.283, 22.758], [-1.916, -12.245, 19.647], [-3.5, -11.351, 21.21], [-3.498, -9.52, 22.772], [-3.493, -9.517, 19.664], [-5.083, -8.605, 21.213], [-5.086, -6.757, 22.752], [-5.084, -6.79, 19.641], [-6.672, -5.861, 21.183], [-6.672, -4.001, 22.708], [-6.671, -4.054, 19.602], [-1.91, -8.604, 21.214], [-1.913, -6.757, 22.754], [-1.914, -6.791, 19.641], [-3.498, -5.86, 21.185], [-3.5, -4.001, 22.709], [-3.496, -4.056, 19.602], [-5.085, -3.112, 21.135], [-5.088, -1.256, 22.66], [-5.086, -1.306, 19.548], [-1.914, -3.111, 21.136], [-1.915, -1.256, 22.661], [-1.914, -1.304, 19.548], [-3.501, -0.365, 21.09], [-3.503, 1.479, 22.63], [-3.504, 1.458, 19.522], [-0.33, -0.366, 21.089], [-0.331, 1.479, 22.629], [-0.33, 1.46, 19.523], [-3.499, -3.23, 16.145], [-0.124, -0.142, 16.142], [-3.912, -9.415, 16.146], [-0.516, -6.321, 16.149], [-4.297, -15.596, 16.148], [-0.913, -12.51, 16.151], [-4.685, -21.776, 16.148], [-1.317, -18.693, 16.15], [-1.005, -9.606, 16.137], [-3.958, -6.514, 16.141], [-1.392, -15.793, 16.134], [-4.351, -12.695, 16.139], [-1.778, -21.969, 16.133], [-4.751, -18.878, 16.134], [-0.59, -3.416, 16.136], [-3.563, -0.332, 16.134], [-3.32, -0.136, 13.27], [-1.536, -21.771, 13.27], [-3.717, -6.317, 13.27], [-0.346, -3.226, 13.27], [-4.114, -12.499, 13.27], [-0.743, -9.408, 13.27], [-4.51, -18.68, 13.27], [-1.139, -15.589, 13.27], [-0.78, -6.533, 13.274], [-3.754, -3.442, 13.274], [-1.176, -12.714, 13.274], [-4.15, -9.624, 13.274], [-1.573, -18.896, 13.274], [-4.547, -15.805, 13.274], [-0.383, -0.352, 13.274], [-4.944, -21.986, 13.274], [-4.856, -21.906, 9.863], [-1.486, -18.816, 9.863], [-3.667, -3.362, 9.863], [-0.296, -0.272, 9.863], [-4.063, -9.544, 9.863], [-0.693, -6.453, 9.863], [-4.46, -15.725, 9.863], [-1.089, -12.634, 9.863], [-0.73, -3.578, 9.851], [-3.704, -0.487, 9.851], [-1.126, -9.759, 9.851], [-4.1, -6.669, 9.851], [-1.523, -15.941, 9.851], [-4.497, -12.85, 9.851], [-1.919, -22.122, 9.851], [-4.893, -19.031, 9.851], [-4.806, -18.952, 7.001], [-1.436, -15.861, 7.001], [-3.617, -0.407, 7.001], [-1.832, -22.042, 7.001], [-4.013, -6.589, 7.001], [-0.643, -3.498, 7.001], [-4.41, -12.77, 7.001], [-1.039, -9.68, 7.001], [-0.68, -0.623, 7.0], [-5.24, -22.258, 7.0], [-1.076, -6.804, 7.0], [-4.05, -3.714, 7.0], [-1.473, -12.986, 7.0], [-4.447, -9.895, 7.0], [-1.869, -19.167, 7.0], [-4.843, -16.077, 7.0]]}, "structure_after_dft": {"cell_A": [[-6.345, 0.0, 0.0], [-1.586, -24.726, 0.0], [0.0, 0.0, 29.772]], "symbols": ["Mo", "S", "S", "Mo", "S", "S", "Mo", "S", "S", "Mo", "S", "S", "Mo", "S", "S", "Mo", "S", "S", "Mo", "S", "S", "Mo", "S", "S", "Mo", "S", "S", "Mo", "S", "S", "Mo", "S", "S", "Mo", "S", "S", "Mo", "S", "S", "Mo", "S", "S", "Mo", "S", "S", "Mo", "S", "S", "Mo", "S", "S", "Mo", "S", "S", "Sb", "Sb", "Sb", "Sb", "Sb", "Sb", "Sb", "Sb", "Sb", "Sb", "Sb", "Sb", "Sb", "Sb", "Sb", "Sb", "Sb", "Sb", "Sb", "Sb", "Sb", "Sb", "Sb", "Sb", "Sb", "Sb", "Sb", "Sb", "Sb", "Sb", "Sb", "Sb", "Sb", "Sb", "Sb", "Sb", "Sb", "Sb", "Sb", "Sb", "Sb", "Sb", "Sb", "Sb", "Sb", "Sb", "Sb", "Sb", "Sb", "Sb", "Sb", "Sb", "Sb", "Sb", "Sb", "Sb", "Sb", "Sb", "Sb", "Sb", "Sb", "Sb", "Sb", "Sb"], "positions_A": [[-6.671, -22.338, 21.032], [-6.669, -20.514, 22.592], [-6.671, -20.495, 19.476], [-3.501, -22.337, 21.031], [-3.5, -20.514, 22.593], [-3.494, -20.49, 19.479], [-5.084, -19.587, 21.044], [-5.09, -17.789, 22.64], [-5.087, -17.719, 19.525], [-6.674, -16.837, 21.106], [-6.667, -15.048, 22.712], [-6.67, -14.966, 19.593], [-1.911, -19.585, 21.049], [-1.914, -17.786, 22.644], [-1.921, -17.716, 19.538], [-3.502, -16.835, 21.114], [-3.499, -15.044, 22.718], [-3.491, -14.964, 19.61], [-5.083, -14.092, 21.18], [-5.091, -12.293, 22.779], [-5.082, -12.232, 19.662], [-6.674, -11.349, 21.233], [-6.668, -9.525, 22.802], [-6.67, -9.514, 19.684], [-1.91, -14.09, 21.187], [-1.91, -12.29, 22.783], [-1.924, -12.232, 19.672], [-3.501, -11.348, 21.249], [-3.498, -9.518, 22.812], [-3.492, -9.517, 19.708], [-5.083, -8.605, 21.248], [-5.091, -6.752, 22.78], [-5.079, -6.798, 19.665], [-6.673, -5.861, 21.2], [-6.671, -3.992, 22.709], [-6.669, -4.067, 19.596], [-1.91, -8.604, 21.251], [-1.908, -6.751, 22.782], [-1.921, -6.8, 19.664], [-3.499, -5.862, 21.217], [-3.497, -3.987, 22.718], [-3.498, -4.078, 19.614], [-5.083, -3.114, 21.134], [-5.087, -1.246, 22.64], [-5.083, -1.319, 19.527], [-1.912, -3.113, 21.131], [-1.91, -1.246, 22.64], [-1.914, -1.316, 19.521], [-3.498, -0.366, 21.068], [-3.499, 1.485, 22.596], [-3.501, 1.446, 19.484], [-0.327, -0.365, 21.062], [-0.328, 1.486, 22.593], [-0.328, 1.458, 19.486], [-3.496, -3.209, 16.256], [-0.118, -0.144, 16.259], [-3.91, -9.412, 16.255], [-0.505, -6.32, 16.271], [-4.301, -15.61, 16.262], [-0.892, -12.514, 16.269], [-4.681, -21.771, 16.262], [-1.298, -18.701, 16.258], [-1.037, -9.644, 16.003], [-3.992, -6.542, 16.003], [-1.43, -15.833, 15.999], [-4.379, -12.74, 16.001], [-1.816, -22.005, 15.993], [-4.781, -18.912, 15.994], [-0.629, -3.453, 15.998], [-3.6, -0.35, 15.995], [-3.32, -0.136, 13.131], [-1.536, -21.771, 13.131], [-3.717, -6.317, 13.131], [-0.346, -3.226, 13.131], [-4.114, -12.499, 13.131], [-0.743, -9.408, 13.131], [-4.51, -18.68, 13.131], [-1.139, -15.589, 13.131], [-0.78, -6.533, 13.365], [-3.754, -3.442, 13.365], [-1.176, -12.714, 13.365], [-4.15, -9.624, 13.365], [-1.573, -18.896, 13.365], [-4.547, -15.805, 13.365], [-0.383, -0.352, 13.365], [-4.944, -21.986, 13.365], [-4.856, -21.906, 10.038], [-1.486, -18.816, 10.038], [-3.667, -3.362, 10.038], [-0.296, -0.272, 10.038], [-4.063, -9.544, 10.038], [-0.693, -6.453, 10.038], [-4.46, -15.725, 10.038], [-1.089, -12.634, 10.038], [-0.73, -3.578, 9.777], [-3.704, -0.487, 9.777], [-1.126, -9.759, 9.777], [-4.1, -6.669, 9.777], [-1.523, -15.941, 9.777], [-4.497, -12.85, 9.777], [-1.919, -22.122, 9.777], [-4.893, -19.031, 9.777], [-4.806, -18.952, 6.881], [-1.436, -15.861, 6.881], [-3.617, -0.407, 6.881], [-1.832, -22.042, 6.881], [-4.013, -6.589, 6.881], [-0.643, -3.498, 6.881], [-4.41, -12.77, 6.881], [-1.039, -9.68, 6.881], [-0.68, -0.623, 7.169], [-5.24, -22.258, 7.169], [-1.076, -6.804, 7.169], [-4.05, -3.714, 7.169], [-1.473, -12.986, 7.169], [-4.447, -9.895, 7.169], [-1.869, -19.167, 7.169], [-4.843, -16.077, 7.169]]}}, {"contact_thickness": "10 planes", "contact_strains": [0.0152, -0.0149], "area_A2": 156.87, "weight": 0.5, "values": {"electron_barrier_eV": 0.413, "hole_barrier_eV": 1.664, "work_function_of_slab_underside_eV": 4.301, "vacuum_level_change_on_adding_sheet_eV": 0.35, "rigid_work_of_separation_J_per_m2": 0.376, "spacing_between_outer_planes_A": 3.365}, "largest_force_eV_per_A": 0.014, "structure_from_learned_potential": {"cell_A": [[-6.345, 0.0, 0.0], [-1.586, -24.726, 0.0], [0.0, 0.0, 32.848]], "symbols": ["Mo", "S", "S", "Mo", "S", "S", "Mo", "S", "S", "Mo", "S", "S", "Mo", "S", "S", "Mo", "S", "S", "Mo", "S", "S", "Mo", "S", "S", "Mo", "S", "S", "Mo", "S", "S", "Mo", "S", "S", "Mo", "S", "S", "Mo", "S", "S", "Mo", "S", "S", "Mo", "S", "S", "Mo", "S", "S", "Mo", "S", "S", "Mo", "S", "S", "Sb", "Sb", "Sb", "Sb", "Sb", "Sb", "Sb", "Sb", "Sb", "Sb", "Sb", "Sb", "Sb", "Sb", "Sb", "Sb", "Sb", "Sb", "Sb", "Sb", "Sb", "Sb", "Sb", "Sb", "Sb", "Sb", "Sb", "Sb", "Sb", "Sb", "Sb", "Sb", "Sb", "Sb", "Sb", "Sb", "Sb", "Sb", "Sb", "Sb", "Sb", "Sb", "Sb", "Sb", "Sb", "Sb", "Sb", "Sb", "Sb", "Sb", "Sb", "Sb", "Sb", "Sb", "Sb", "Sb", "Sb", "Sb", "Sb", "Sb", "Sb", "Sb", "Sb", "Sb", "Sb", "Sb", "Sb", "Sb", "Sb", "Sb", "Sb", "Sb", "Sb", "Sb", "Sb", "Sb", "Sb", "Sb", "Sb", "Sb"], "positions_A": [[-6.682, -22.326, 24.156], [-6.682, -20.5, 25.717], [-6.679, -20.487, 22.603], [-3.513, -22.326, 24.154], [-3.51, -20.499, 25.715], [-3.506, -20.484, 22.604], [-5.097, -19.577, 24.164], [-5.099, -17.766, 25.746], [-5.1, -17.723, 22.635], [-6.684, -16.828, 24.202], [-6.682, -15.022, 25.792], [-6.678, -14.97, 22.679], [-1.922, -19.578, 24.164], [-1.926, -17.766, 25.745], [-1.928, -17.723, 22.638], [-3.513, -16.83, 24.203], [-3.509, -15.023, 25.791], [-3.507, -14.972, 22.685], [-5.096, -14.082, 24.25], [-5.097, -12.269, 25.831], [-5.095, -12.233, 22.723], [-6.683, -11.337, 24.283], [-6.679, -9.508, 25.848], [-6.675, -9.502, 22.738], [-1.921, -14.082, 24.249], [-1.924, -12.269, 25.832], [-1.925, -12.232, 22.721], [-3.509, -11.338, 24.285], [-3.507, -9.508, 25.848], [-3.503, -9.502, 22.742], [-5.092, -8.59, 24.291], [-5.095, -6.746, 25.834], [-5.093, -6.773, 22.724], [-6.682, -5.846, 24.266], [-6.682, -3.989, 25.794], [-6.68, -4.037, 22.688], [-1.919, -8.59, 24.29], [-1.922, -6.746, 25.835], [-1.923, -6.773, 22.722], [-3.507, -5.846, 24.268], [-3.509, -3.988, 25.796], [-3.506, -4.039, 22.688], [-5.094, -3.098, 24.223], [-5.097, -1.243, 25.749], [-5.096, -1.291, 22.637], [-1.923, -3.096, 24.222], [-1.924, -1.242, 25.749], [-1.922, -1.288, 22.636], [-3.51, -0.351, 24.178], [-3.512, 1.494, 25.718], [-3.513, 1.47, 22.607], [-0.339, -0.352, 24.178], [-0.34, 1.495, 25.716], [-0.34, 1.473, 22.611], [-3.488, -3.22, 19.249], [-0.111, -0.136, 19.243], [-3.898, -9.407, 19.245], [-0.509, -6.314, 19.251], [-4.284, -15.588, 19.252], [-0.904, -12.501, 19.256], [-4.673, -21.766, 19.256], [-1.301, -18.685, 19.256], [-1.017, -9.614, 19.214], [-3.975, -6.523, 19.216], [-1.402, -15.798, 19.207], [-4.368, -12.703, 19.215], [-1.792, -21.975, 19.205], [-4.762, -18.884, 19.207], [-0.606, -3.424, 19.212], [-3.575, -0.339, 19.208], [-3.32, -0.136, 16.281], [-1.536, -21.771, 16.281], [-3.717, -6.317, 16.281], [-0.346, -3.226, 16.281], [-4.114, -12.499, 16.281], [-0.743, -9.408, 16.281], [-4.51, -18.68, 16.281], [-1.139, -15.589, 16.281], [-0.78, -6.533, 16.293], [-3.754, -3.442, 16.293], [-1.176, -12.714, 16.293], [-4.15, -9.624, 16.293], [-1.573, -18.896, 16.293], [-4.547, -15.805, 16.293], [-0.383, -0.352, 16.293], [-4.944, -21.986, 16.293], [-4.856, -21.906, 13.159], [-1.486, -18.816, 13.159], [-3.667, -3.362, 13.159], [-0.296, -0.272, 13.159], [-4.063, -9.544, 13.159], [-0.693, -6.453, 13.159], [-4.46, -15.725, 13.159], [-1.089, -12.634, 13.159], [-0.73, -3.578, 13.102], [-3.704, -0.487, 13.102], [-1.126, -9.759, 13.102], [-4.1, -6.669, 13.102], [-1.523, -15.941, 13.102], [-4.497, -12.85, 13.102], [-1.919, -22.122, 13.102], [-4.893, -19.031, 13.102], [-4.806, -18.952, 9.962], [-1.436, -15.861, 9.962], [-3.617, -0.407, 9.962], [-1.832, -22.042, 9.962], [-4.013, -6.589, 9.962], [-0.643, -3.498, 9.962], [-4.41, -12.77, 9.962], [-1.039, -9.68, 9.962], [-0.68, -0.623, 9.964], [-5.24, -22.258, 9.964], [-1.076, -6.804, 9.964], [-4.05, -3.714, 9.964], [-1.473, -12.986, 9.964], [-4.447, -9.895, 9.964], [-1.869, -19.167, 9.964], [-4.843, -16.077, 9.964], [-4.756, -15.997, 7.048], [-1.386, -12.906, 7.048], [-5.153, -22.178, 7.048], [-1.782, -19.087, 7.048], [-3.963, -3.634, 7.048], [-0.592, -0.543, 7.048], [-4.36, -9.815, 7.048], [-0.989, -6.725, 7.048], [-2.216, -22.394, 7.0], [-5.19, -19.303, 7.0], [-1.026, -3.85, 7.0], [-4.0, -0.759, 7.0], [-1.422, -10.031, 7.0], [-4.396, -6.94, 7.0], [-1.819, -16.212, 7.0], [-4.793, -13.122, 7.0]]}, "structure_after_dft": {"cell_A": [[-6.345, 0.0, 0.0], [-1.586, -24.726, 0.0], [0.0, 0.0, 32.848]], "symbols": ["Mo", "S", "S", "Mo", "S", "S", "Mo", "S", "S", "Mo", "S", "S", "Mo", "S", "S", "Mo", "S", "S", "Mo", "S", "S", "Mo", "S", "S", "Mo", "S", "S", "Mo", "S", "S", "Mo", "S", "S", "Mo", "S", "S", "Mo", "S", "S", "Mo", "S", "S", "Mo", "S", "S", "Mo", "S", "S", "Mo", "S", "S", "Mo", "S", "S", "Sb", "Sb", "Sb", "Sb", "Sb", "Sb", "Sb", "Sb", "Sb", "Sb", "Sb", "Sb", "Sb", "Sb", "Sb", "Sb", "Sb", "Sb", "Sb", "Sb", "Sb", "Sb", "Sb", "Sb", "Sb", "Sb", "Sb", "Sb", "Sb", "Sb", "Sb", "Sb", "Sb", "Sb", "Sb", "Sb", "Sb", "Sb", "Sb", "Sb", "Sb", "Sb", "Sb", "Sb", "Sb", "Sb", "Sb", "Sb", "Sb", "Sb", "Sb", "Sb", "Sb", "Sb", "Sb", "Sb", "Sb", "Sb", "Sb", "Sb", "Sb", "Sb", "Sb", "Sb", "Sb", "Sb", "Sb", "Sb", "Sb", "Sb", "Sb", "Sb", "Sb", "Sb", "Sb", "Sb", "Sb", "Sb", "Sb", "Sb"], "positions_A": [[-6.68, -22.324, 24.092], [-6.677, -20.498, 25.649], [-6.679, -20.484, 22.531], [-3.51, -22.324, 24.092], [-3.508, -20.497, 25.65], [-3.503, -20.484, 22.535], [-5.093, -19.573, 24.098], [-5.098, -17.768, 25.686], [-5.096, -17.711, 22.571], [-6.683, -16.824, 24.147], [-6.678, -15.027, 25.745], [-6.677, -14.958, 22.628], [-1.92, -19.573, 24.104], [-1.923, -17.767, 25.69], [-1.927, -17.714, 22.58], [-3.511, -16.823, 24.153], [-3.506, -15.025, 25.749], [-3.503, -14.96, 22.638], [-5.091, -14.078, 24.211], [-5.098, -12.274, 25.804], [-5.095, -12.221, 22.69], [-6.684, -11.334, 24.259], [-6.679, -9.51, 25.828], [-6.676, -9.499, 22.713], [-1.919, -14.077, 24.212], [-1.922, -12.274, 25.805], [-1.928, -12.222, 22.689], [-3.51, -11.333, 24.266], [-3.505, -9.507, 25.833], [-3.504, -9.5, 22.723], [-5.091, -8.59, 24.275], [-5.096, -6.742, 25.813], [-5.093, -6.778, 22.698], [-6.682, -5.846, 24.241], [-6.681, -3.982, 25.758], [-6.678, -4.048, 22.649], [-1.919, -8.589, 24.272], [-1.921, -6.742, 25.812], [-1.925, -6.778, 22.691], [-3.508, -5.846, 24.246], [-3.506, -3.981, 25.76], [-3.507, -4.05, 22.649], [-5.092, -3.099, 24.184], [-5.094, -1.236, 25.698], [-5.094, -1.298, 22.582], [-1.921, -3.098, 24.18], [-1.922, -1.237, 25.696], [-1.92, -1.296, 22.577], [-3.508, -0.351, 24.123], [-3.508, 1.498, 25.654], [-3.509, 1.466, 22.54], [-0.336, -0.35, 24.126], [-0.336, 1.5, 25.656], [-0.337, 1.467, 22.55], [-3.481, -3.199, 19.255], [-0.104, -0.124, 19.255], [-3.892, -9.395, 19.254], [-0.493, -6.302, 19.267], [-4.284, -15.59, 19.26], [-0.884, -12.495, 19.268], [-4.668, -21.757, 19.259], [-1.286, -18.679, 19.256], [-1.024, -9.634, 19.21], [-3.977, -6.532, 19.215], [-1.418, -15.82, 19.208], [-4.367, -12.73, 19.209], [-1.805, -21.99, 19.202], [-4.767, -18.904, 19.203], [-0.615, -3.441, 19.205], [-3.586, -0.344, 19.207], [-3.32, -0.136, 16.302], [-1.536, -21.771, 16.302], [-3.717, -6.317, 16.302], [-0.346, -3.226, 16.302], [-4.114, -12.499, 16.302], [-0.743, -9.408, 16.302], [-4.51, -18.68, 16.302], [-1.139, -15.589, 16.302], [-0.78, -6.533, 16.321], [-3.754, -3.442, 16.321], [-1.176, -12.714, 16.321], [-4.15, -9.624, 16.321], [-1.573, -18.896, 16.321], [-4.547, -15.805, 16.321], [-0.383, -0.352, 16.321], [-4.944, -21.986, 16.321], [-4.856, -21.906, 13.196], [-1.486, -18.816, 13.196], [-3.667, -3.362, 13.196], [-0.296, -0.272, 13.196], [-4.063, -9.544, 13.196], [-0.693, -6.453, 13.196], [-4.46, -15.725, 13.196], [-1.089, -12.634, 13.196], [-0.73, -3.578, 13.108], [-3.704, -0.487, 13.108], [-1.126, -9.759, 13.108], [-4.1, -6.669, 13.108], [-1.523, -15.941, 13.108], [-4.497, -12.85, 13.108], [-1.919, -22.122, 13.108], [-4.893, -19.031, 13.108], [-4.806, -18.952, 9.992], [-1.436, -15.861, 9.992], [-3.617, -0.407, 9.992], [-1.832, -22.042, 9.992], [-4.013, -6.589, 9.992], [-0.643, -3.498, 9.992], [-4.41, -12.77, 9.992], [-1.039, -9.68, 9.992], [-0.68, -0.623, 10.02], [-5.24, -22.258, 10.02], [-1.076, -6.804, 10.02], [-4.05, -3.714, 10.02], [-1.473, -12.986, 10.02], [-4.447, -9.895, 10.02], [-1.869, -19.167, 10.02], [-4.843, -16.077, 10.02], [-4.756, -15.997, 7.119], [-1.386, -12.906, 7.119], [-5.153, -22.178, 7.119], [-1.782, -19.087, 7.119], [-3.963, -3.634, 7.119], [-0.592, -0.543, 7.119], [-4.36, -9.815, 7.119], [-0.989, -6.725, 7.119], [-2.216, -22.394, 7.044], [-5.19, -19.303, 7.044], [-1.026, -3.85, 7.044], [-4.0, -0.759, 7.044], [-1.422, -10.031, 7.044], [-4.396, -6.94, 7.044], [-1.819, -16.212, 7.044], [-4.793, -13.122, 7.044]]}}], "run_times": ["starting structure from the learned potential PET-MAD, 2 runs (118 to 134 atoms): 50 to 70 s each on 16 vCPUs (Intel Xeon).", "r²SCAN+rVV10 relaxation in our DFT code, 2 runs (118 to 134 atoms): 2,137 to 2,161 s each on 60 vCPUs (AMD EPYC).", "r²SCAN+rVV10 single point in our DFT code, 2 runs (118 to 134 atoms): 367 to 369 s each on 60 vCPUs (AMD EPYC).", "r²SCAN+rVV10 single points on the whole and its two parts in our DFT code (118 atoms): 399 s on 60 vCPUs (AMD EPYC).", "r²SCAN+rVV10 single points on the whole and its two parts in our DFT code (134 atoms): 315 s on 60 vCPUs (AMD EPYC)."]}